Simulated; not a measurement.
{"formula": "CaUSi2O7", "space_group": "C2", "property": "refractive index and optical absorption", "method": {"name": "r²SCAN+U by independent particles, moved to HSE06's gap, without excitons, local fields, phonons or spin–orbit coupling", "program": "dft", "known_error": "We have no test on magnets, and in our tests on 54 other crystals with direct gaps over 1.2 eV, it missed the refractive index measured below the gap by 3% on average."}, "notes": ["In a magnet one shift for all transitions is crude, and those within an ion's own shell, which colour many such crystals, are missing. With uranium, spin–orbit coupling could lower the edge by anything from almost nothing to about 1.2 eV, and no value from this spectrum is corrected for that. If p, d or f levels of uranium form a band edge, spin–orbit coupling mixes them, which can brighten a weak or forbidden transition, though not one that parity forbids, and can shrink the spread between polarisations. r²SCAN+U misplaces the f levels of uranium, so the transitions from or to them are unreliable.", "Spin–orbit coupling, which is left out, splits a partly filled f shell, and may change the gap and this spectrum markedly.", "The onsets share the error of HSE06's gap. We have no test on such magnets, and in our tests on four magnetic dioxides of actinides HSE06 missed the measured gap by 0.3 eV on average.", "Coordinates of k are in the reciprocal axes of the conventional cell.", "The remaining notes are on the crystal's structure and ground state.", "The ground state's moments on uranium are the spins alone, without the orbital moments that spin–orbit coupling brings. The real moments on uranium, and their order, may be quite different, or they may vanish.", "In our tests on UO₂, CeO₂ and CeF₃, the gap in r²SCAN+U was about 1 to 3 eV too narrow (against the measured gaps in Chen and Kaltsoyannis, J. Phys. Chem. C 126, 11426, 2022; Lukens et al., Chemical Science, 2023; and Itoh et al., Journal of Luminescence, 2009).", "With spin–orbit coupling a gap in r²SCAN+U is usually too narrow, so it needn't be nearer the real one than the gap without.", "r²SCAN+U can choose the wrong magnetic order, or give one to a crystal that really has none."], "caution": "The crystal's structure or ground state is in some doubt; see the notes after the results.", "values": {"refractive_index_at_long_wavelengths": 1.74, "electronic_permittivity": 3.03, "refractive_index_at_589_nm": 1.76, "refractive_index_at_589_nm_by_polarisation": {"at 12° from c": 1.73, "at 24° from a": 1.77, "along b": 1.78}, "birefringence_at_long_wavelengths": 0.042, "birefringence_at_589_nm": 0.045, "abbe_number": 48, "onset_of_direct_absorption_at_1_per_μm_eV": 3.5, "onset_above_band_gap_eV": 0.1, "onset_of_direct_absorption_at_10_per_μm_eV": 5.99, "direct_absorption_at_589_nm_per_μm": 0, "efficiency_of_an_ideal_solar_cell_0.5_μm_thick_by_direct_absorption_percent": 0.8}, "structure": {"cell": {"a": 7.025, "b": 9.101, "c": 4.751, "beta": 101.86}, "sites": [["Ca", "2a", 0, 0, 0], ["U", "2a", 0, 0.6111, 0], ["Si", "4c", 0.2131, 0.2997, 0.4144], ["O", "2b", 0, 0.2882, 0.5], ["O", "4c", 0.1269, 0.7998, 0.2848], ["O", "4c", 0.222, 0.4503, 0.2304], ["O", "4c", 0.2426, 0.1567, 0.2223]], "relaxed_in": "r²SCAN+U (U = 1 eV on uranium)", "starting_structure": "a calculated one from the Alexandria database"}, "ground_state": {"method": "r²SCAN+U", "program": "dft", "energy_above_hull_meV_per_atom": 27, "magnetic_order": "ferromagnetic", "kind_of_order_is_decided_in_this_method": false}, "notes_on_the_results": {"notes": ["Every transition is moved up by 1.38 eV, which makes the least direct gap 3.49 eV, as in HSE06. The band gap in HSE06 is 3.40 eV, and without phonons nothing is absorbed between the two.", "The transition across r²SCAN+U's least direct gap, at the zone-boundary point k = (0.5, 0.5, 0), is forbidden or nearly so: its Kane energy 2|p|²/m is under 0.01 eV. No transition at that point up to 3.0 eV higher has a mean Kane energy of 1 eV.", "Some polarisation reaches 1 per μm at 3.49 eV, and at 3.61 eV all of them do, a spread of 0.12 eV. The first polarisation lies along b and the last at 24° from c, 90° apart. In between, the strongest absorption falls back to 1.3 per μm, at 3.61 eV.", "Up to 10 eV, the mean ε₂, smoothed by 0.1 eV, has a peak of 1.4 at 6.7 eV.", "The remaining notes are on the crystal's structure and ground state.", "The magnetic order is undecided, since the lowest states are too close to rank with confidence.", "The gap depends on the order: in r²SCAN+U and on the same k-points, another state, with opposed spins and no net moment, has a gap that is 0.12 eV wider."]}, "run_times": {"this_property": ["HSE06 single point with band energies, 2 runs (11 atoms, 54 k-points, bands at 5 k-points, spin-polarised): 3.3 to 3.6 min each on 16 vCPUs (Intel Xeon).", "PBEsol+U single point, 2 runs (11 atoms, 3×3×3 k-mesh, spin-polarised): 15 to 27 s each on 4 vCPUs (Intel Xeon).", "PBEsol+U search for the lowest filling of the orbitals (11 atoms, 3×3×3 k-mesh, spin-polarised, light settings): 56 s on 4 vCPUs (Intel Xeon).", "r²SCAN+U single point with independent-particle optics, 2 runs (11 atoms, 288 k-points, spin-polarised): 69 s (1 k-point for the optics, 34 empty bands) and 5.6 min (50 empty bands, k·p interpolation between the k-points) on 16 vCPUs (Intel Xeon).", "Together these used 3.8 vCPU-hours."]}}